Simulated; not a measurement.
{"formula": "Sr2Pt3AuIn4", "space_group": "P-4m2", "property": "relaxed structure and formation energy", "method": {"name": "r²SCAN", "program": "our DFT code", "known_error": "On alloys and other crystals with few anions or none in our tests, it missed measured formation enthalpies by 0.05 eV per atom and volumes by 1.5% on average. Its competing phases and elements may have used any of our builds. Put on one zero, their energies agreed within 0.13 meV per atom in nine of ten, but about one magnetic run in fifty ended in another state."}, "notes": ["A learned potential took the relaxation's first steps, and DFT finished it. No distortion of lower symmetry was looked for, except any that an order of spins or orbitals brings, so the crystal may be unstable against one.", "The values with spin–orbit coupling rest on a further run, with no atom moved. All the others leave it out. In our tests on six compounds, our DFT code and VASP differed by 0.01 eV per atom on average in the coupling's effect on the formation energy.", "The hull is built from a list of measured and predicted phases of these elements, in the same method. Most of those were relaxed by a learned potential and then loosely by DFT, which in a few left the potential's cell as it was.", "In our tests the cohesive energies of 22 transition metals missed by 0.4 eV per atom on average, and a compound carries its elements' errors in proportion.", "The states at the Fermi level are averaged over about 0.1 eV.", "A label such as Pt1 counts that element's sites, in the structure's order.", "The formation energy is relative to fcc Sr (ferromagnetic in r²SCAN, unlike the real metal; the moments lower that metal by about 8 meV per Sr atom), fcc Pt, fcc Au and tetragonal In.", "Our list of phases has no other structure of this formula, so none was compared."], "values": {"formation_energy_eV_per_atom": -0.754, "energy_above_hull_meV_per_atom": 33, "cohesive_energy_eV_per_atom": 4.12, "band_gap_eV": 0.0, "states_at_fermi_level_per_eV_per_atom": 0.44, "unenhanced_sommerfeld_coefficient_mJ_per_K2_per_mol_of_atoms": 1.03, "density_g_per_cm3": 9.84, "volume_Å3_per_atom": 23.9, "magnetic_order": "none", "formation_energy_with_spin_orbit_eV_per_atom": -0.73, "band_gap_with_spin_orbit_eV": 0.0, "states_at_fermi_level_with_spin_orbit_per_eV_per_atom": 0.46, "dimensions_of_bonding": 3, "is_polar": false, "nearest_neighbours_Å": {"Pt–In": 2.63, "Au–In": 2.72, "Sr–Pt": 3.45}, "neighbours": {"Sr": "6 Pt (2 at 3.45 and 4 at 3.69 Å), 2 Au at 3.45 Å and 9 In (4 at 3.60, 4 at 3.62 and 1 at 3.76 Å)", "Pt1": "4 In at 2.72 Å, 4 Au at 3.39 Å and 4 Sr at 3.45 Å", "Pt2": "5 In (1 at 2.63 and 4 at 2.72 Å) and 4 Sr at 3.69 Å", "Au": "4 In at 2.72 Å, 4 Pt at 3.39 Å and 4 Sr at 3.45 Å", "In1 and In2": "4 Pt at 2.72 Å, 4 In at 3.39 Å and 4 Sr at 3.62 Å", "In3": "3 Pt (1 at 2.63 and 2 at 2.72 Å), 2 Au at 2.72 Å and 5 Sr (4 at 3.60 and 1 at 3.76 Å)"}, "lowest_mixture_of_other_formulas": [{"formula": "Sr4Pt9In13", "space_group": "P-6m2", "share_of_atoms": 0.52, "formation_energy_eV_per_atom": -0.768, "structure_is_by_analogy": true}, {"formula": "Sr2Pt3In4", "space_group": "P-62m", "share_of_atoms": 0.18, "formation_energy_eV_per_atom": -0.817, "structure_is_from": "the Materials Project"}, {"formula": "SrAu2", "space_group": "Imma", "share_of_atoms": 0.15, "formation_energy_eV_per_atom": -0.793, "structure_is_from": "the Materials Project"}, {"formula": "SrPt2In2", "space_group": "P2_1/m", "share_of_atoms": 0.15, "formation_energy_eV_per_atom": -0.813, "structure_is_from": "Alexandria"}], "energy_above_that_mixture_meV_per_atom": 33}, "structure": {"cell": {"a": 4.801, "c": 10.369}, "sites": [["Sr", "2g", 0, 0.5, 0.2387], ["Pt", "1a", 0, 0, 0], ["Pt", "2g", 0, 0.5, 0.6229], ["Au", "1b", 0.5, 0.5, 0], ["In", "1c", 0.5, 0.5, 0.5], ["In", "1d", 0, 0, 0.5], ["In", "2g", 0, 0.5, 0.8761]], "relaxed_in": "r²SCAN", "before_relaxation": {"source": "a calculated one from the Alexandria database", "space_group": "P-4m2", "cell": {"a": 4.824, "c": 10.538}, "sites": [["Sr", "2g", 0, 0.5, 0.2387], ["Pt", "1a", 0, 0, 0], ["Pt", "2g", 0, 0.5, 0.6237], ["Au", "1b", 0.5, 0.5, 0], ["In", "1c", 0.5, 0.5, 0.5], ["In", "1d", 0, 0, 0.5], ["In", "2g", 0, 0.5, 0.875]]}}, "notes_on_the_results": {"notes": ["No lower state came from starting with parallel spins."]}, "run_times": {"relaxation_and_ground_state": ["The learned potential PET-MAD, first guess at the structure, which DFT may not use (10 atoms): 13 s on 4 vCPUs (AMD EPYC).", "Our DFT code, r²SCAN single point, 5 runs (10 atoms): from 16 s (128 k-points, light settings) to 34 s (384 k-points) on 4 vCPUs (AMD EPYC), summing to 2.0 min.", "Our DFT code, r²SCAN relaxation, 2 runs (10 atoms, 6 steps): 15 s (192 k-points) and 23 s (384 k-points) on 16 vCPUs (AMD EPYC).", "Our DFT code, r²SCAN single point with band energies (10 atoms, 192 k-points, bands at 121 k-points): 18 s on 16 vCPUs (AMD EPYC).", "Our DFT code, r²SCAN single point with density of states (10 atoms, 72 k-points, 576-point k-mesh for the density of states): 29 s on 4 vCPUs (AMD EPYC).", "Our DFT code, r²SCAN+SOC single point with density of states (10 atoms, 72 k-points, 576-point k-mesh for the density of states): 32 s on 16 vCPUs (AMD EPYC).", "Together these used 34 vCPU-minutes."]}}